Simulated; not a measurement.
{"formula": "Sc7Ni2S2", "space_group": "Imm2", "property": "relaxed structure and formation energy", "method": {"name": "r²SCAN", "program": "dft", "known_error": "On alloys and other crystals with few anions or none in our tests, it missed measured formation enthalpies by 0.05 eV per atom and volumes by 1.5% on average. Its competing phases and elements may have used any of our builds. Put on one zero, their energies agreed within 0.13 meV per atom in nine of ten, but about one magnetic run in fifty ended in another state."}, "notes": ["A learned potential took the relaxation's first steps, and DFT finished it. No distortion of lower symmetry was looked for, except any that an order of spins or orbitals brings, so the crystal may be unstable against one.", "The hull is built from a list of measured and predicted phases of these elements, in the same method. Most of those were relaxed by a learned potential and then loosely by DFT, which in a few left the potential's cell as it was.", "In our tests the cohesive energies of 22 transition metals missed by 0.4 eV per atom on average, and a compound carries its elements' errors in proportion.", "The states at the Fermi level are averaged over about 0.1 eV.", "A label such as Sc1 counts that element's sites, in the structure's order.", "Our list of phases has no other structure of this formula, so none was compared."], "caution": "Some of these results are doubtful; see the notes after them.", "structure": {"cell": {"a": 3.526, "b": 13.664, "c": 8.539}, "sites": [["Sc", "2a", 0, 0, 0], ["Sc", "4d", 0, 0.1203, 0.4007], ["Sc", "4d", 0, 0.3163, 0.6117], ["Sc", "4d", 0, 0.3662, 0.2486], ["Ni", "4d", 0, 0.2381, 0.9162], ["S", "2a", 0, 0, 0.6489], ["S", "2b", 0, 0.5, 0.7451]], "relaxed_in": "r²SCAN", "before_relaxation": {"source": "a calculated one, made by putting other elements into a structure from the Materials Project or the Crystallography Open Database and relaxing it with the learned potential PET-OMat", "space_group": "Imm2", "cell": {"a": 3.514, "b": 13.766, "c": 8.52}, "sites": [["Sc", "2a", 0, 0, 0], ["Sc", "4d", 0, 0.1165, 0.4026], ["Sc", "4d", 0, 0.3157, 0.6105], ["Sc", "4d", 0, 0.3678, 0.2451], ["Ni", "4d", 0, 0.2397, 0.9111], ["S", "2a", 0, 0, 0.6522], ["S", "2b", 0, 0.5, 0.7426]]}}, "values": {"formation_energy_eV_per_atom": -0.956, "energy_above_hull_meV_per_atom": 1, "cohesive_energy_eV_per_atom": 4.9, "band_gap_eV": 0.0, "states_at_fermi_level_per_eV_per_atom": 0.72, "unenhanced_sommerfeld_coefficient_mJ_per_K2_per_mol_of_atoms": 1.71, "density_g_per_cm3": 4.01, "volume_Å3_per_atom": 18.7, "magnetic_order": "ferromagnetic", "kind_of_order_is_decided_in_this_method": false, "net_moment_μB_per_formula_unit": 0.59, "dimensions_of_bonding": 3, "is_polar": true, "nearest_neighbours_Å": {"Sc–Ni": 2.54, "Sc–S": 2.68}, "neighbours": {"Sc1": "3 S (2 at 2.74 and 1 at 3.00 Å), 10 Sc (4 at 3.21, 4 at 3.33 and 2 at 3.53 Å) and 2 Ni at 3.33 Å", "Sc2": "2 Ni at 2.62 Å, 3 S (1 at 2.68 and 2 at 2.75 Å) and 9 Sc at 3.15 to 3.60 Å", "Sc3": "3 Ni (2 at 2.54 and 1 at 2.81 Å), 1 S at 2.76 Å and 10 Sc at 3.15 to 3.53 Å", "Sc4": "2 S at 2.68 Å, 3 Ni (2 at 2.68 and 1 at 3.33 Å) and 11 Sc at 3.17 to 3.66 Å", "Ni": "9 Sc (7 at 2.54 to 2.81 and 2 at 3.33 Å)", "S1": "7 Sc (6 at 2.68 and 1 at 3.00 Å)", "S2": "8 Sc (2 at 2.74, 4 at 2.75 and 2 at 2.76 Å)"}, "shortest_distances_of_other_pairs_Å": {"Ni–Ni": 3.53}, "lowest_mixture_of_other_formulas": [{"formula": "Sc3Ni", "space_group": "Pnma", "share_of_atoms": 0.364, "formation_energy_eV_per_atom": -0.257, "structure_is_by_analogy": true}, {"formula": "ScS", "space_group": "P6_3/mmc", "share_of_atoms": 0.364, "formation_energy_eV_per_atom": -2.123, "structure_is_by_analogy": true}, {"formula": "Sc2Ni", "space_group": "Pnma", "share_of_atoms": 0.273, "formation_energy_eV_per_atom": -0.337, "structure_is_by_analogy": true}], "energy_above_that_mixture_meV_per_atom": 1}, "notes_on_the_results": {"notes": ["Through its 1 to 3 S, each Sc shares a face with 0 to 1 Sc, edges with 0 to 2 Sc, and corners with 7 to 16 Sc (Sc–S–Sc 70 to 143°). That count leaves out Ni.", "The formation energy is relative to hcp Sc (ferromagnetic in r²SCAN, unlike the real metal; the moments lower that metal by about 40 meV per Sc atom), ferromagnetic fcc Ni and orthorhombic S₈.", "The relaxed crystal is itself among the listed phases, one built by analogy with a form of Lu₇Ni₂Te₂.", "The magnetic order is undecided, since the lowest states are too close to rank with confidence. DFT often gives a metal weak moments that the real one lacks, so this one's may not be real."]}, "run_times": {"relaxation_and_ground_state": ["r²SCAN single point, 3 runs (11 atoms): from 19 s (225 k-points, light settings) to 50 s (60 k-points, spin-polarised) on 4 vCPUs (AMD EPYC), summing to 1.9 min.", "r²SCAN single point, 10 runs (spin-polarised): from 11 s (11 atoms, 288 k-points, light settings) to 77 s (22 atoms, 144 k-points, light settings) on 16 vCPUs (AMD EPYC), summing to 5.0 min.", "r²SCAN relaxation (11 atoms, 216 k-points, spin-polarised, 6 steps): 39 s on 16 vCPUs (AMD EPYC).", "r²SCAN single point with band energies (11 atoms, 432 k-points, bands at 205 k-points, spin-polarised): 59 s on 16 vCPUs (AMD EPYC).", "Together these used 1.9 vCPU-hours."]}}